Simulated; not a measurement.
{"formula": "Hf3B2Bi", "space_group": "P6_3/mmc", "property": "Bader charges", "method": {"name": "r²SCAN, with Bader's analysis of the density", "program": "our DFT code", "known_error": "In our tests on over 100 crystals, our DFT code's and VASP's mean charges of an element differed by 0.01 e in the median, and by about 0.3 e at most, in perchlorates, where our DFT code's match a calculation with all the electrons."}, "notes": ["Sites are numbered by element in the order of the structure's list, and are given only where an element's atoms differ by 0.05 e or more.", "A Bader charge is not an oxidation state: in a salt it's usually smaller, and in an alloy it also counts how the atoms share the space.", "Our own script averages the atoms' charges, and gives any maximum of the density on a bond between two like atoms of a non-metal or metalloid to those atoms.", "Electrons between the atoms, as in an electride, count as an atom's unless the density has a maximum there.", "The values leave out spin–orbit coupling."], "structure": {"cell": {"a": 3.486, "c": 20.026}, "sites": [["Hf", "2a", 0, 0, 0], ["Hf", "4f", "1/3", "2/3", 0.1297], ["B", "4f", "1/3", "2/3", 0.5722], ["Bi", "2b", 0, 0, 0.25]], "relaxed_in": "r²SCAN", "starting_structure": "a calculated one from the Open Quantum Materials Database"}, "values": {"mean_charges_e": {"Hf": 1.65, "B": -2.05, "Bi": -0.86}, "charges_of_unlike_sites_e": {"Hf1": 1.8, "Hf2": 1.58}, "mean_basin_volumes_Å3": {"Hf": 13.9, "B": 16.6, "Bi": 30.5}}, "ground_state": {"method": "r²SCAN", "program": "our DFT code", "energy_above_hull_meV_per_atom": 73, "magnetic_order": "none"}, "run_times": {"this_property": ["Our DFT code, r²SCAN single point with Bader charges (12 atoms, 588 k-points): 49 s on 4 vCPUs (Intel Xeon)."]}}